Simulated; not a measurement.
{"formula": "ZnSnAs2", "space_group": "I-42d", "property": "the electronic permittivity and Born charges in a chosen functional, on the same structure", "method": {"name": "the electrons' response, starting from the crystal as relaxed in r²SCAN+rVV10", "program": "our DFT code", "settings": {"functional": "r2scan"}, "as_run": ["Our DFT code calculated the response to a field by perturbation theory in r²SCAN, on the structure from r²SCAN+rVV10."], "in_general": "Perturbation theory in the chosen functional, with no U, gives the electrons' response to a uniform field, with local fields and exchange and correlation. The structure and magnetic order stay the ground state's, so a difference between functionals is the electrons' alone. Against about 20 crystals' measurements, the mean permittivity in PBEsol was typically 10% high, in r²SCAN 4% high and in HSE06 2% off, more at narrow gaps. Our DFT code, or in a repeat VASP, gives the permittivity and the Born charges, and our own scripts impose the crystal's symmetry and the charges' sum rule, and take square roots for the indices."}, "notes": ["Our DFT code calculated the response to a field by perturbation theory in r²SCAN, on the structure from r²SCAN+rVV10."], "caution": "Some of these results are doubtful; see the notes after them.", "values": {"electronic_permittivity_in_r²SCAN": null, "refractive_index_in_r²SCAN": null, "birefringence_in_r²SCAN": null}, "structure": {"cell": {"a": 5.84, "c": 11.715}, "sites": [["Zn", "4a", 0, 0, 0], ["Sn", "4b", 0, 0, 0.5], ["As", "8d", 0.2262, 0.25, 0.125]], "relaxed_in": "r²SCAN+rVV10", "starting_structure": "a measured one from the Crystallography Open Database"}, "notes_on_the_results": {"notes": ["This tool's values are printed only as calculated, and are too unsure to count as results. The response to a field didn't converge with the k-points. Our DFT code puts the error of ε∞ at 3.9.", "Electronic permittivity ε∞, with the ions held: 13.70 in the plane of a and b and 13.75 along c, with a mean of 13.72. Well below the gap and above the vibrations, the mean gives a refractive index of 3.704, and the birefringence is 0.007, with the higher index for a field along c.", "Born charges in e, as means over directions: Zn +1.86, Sn +2.36, As −2.11 (principal values −2.34, −2.03 and −1.95)."]}, "run_times": {"this_calculation": ["Our DFT code, r²SCAN single point (8 atoms, 200 k-points): 13 s on 4 vCPUs (Intel Xeon).", "Our DFT code, r²SCAN DFPT permittivity and Born charges with their ground state, 2 runs (8 atoms): 29 min (200 k-points, 7,488-point non-uniform k-mesh for the field's response in a reduced basis) and 57 min (800 k-points, 13,600-point non-uniform k-mesh for the field's response in a reduced basis) on 32 vCPUs (AMD EPYC).", "Together these used 46 vCPU-hours."]}}